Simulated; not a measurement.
{"formula": "B6O", "space_group": "R-3m", "property": "relaxed structure and ground state", "method": {"name": "vdW-DF2", "program": "VASP 6.6.1", "in_general": "The crystal is relaxed with density functional theory in VASP, a plane-wave PAW code, using vdW-DF2, a nonlocal van der Waals functional, with spin. DFT starts from a learned potential's guess (PET-MAD or PET-OMat) where that lies near the starting structure, and from the starting structure too where the guess goes far. A few collinear magnetic orders are tried wherever a moment survives, and the relaxation keeps the starting symmetry unless such an order lowers it. All this is at 0 K, for perfectly ordered crystals, without zero-point energy, spin–orbit coupling or a Hubbard U. VASP gives the energies, forces and stresses, and our own optimiser moves the atoms and the cell, with the stress corrected for the finite cutoff."}, "values": {"volume_Å3_per_atom": 7.49, "density_g_per_cm3": 2.56, "formation_energy_eV_per_atom": -0.765, "band_gap_eV": 2.25, "least_direct_gap_eV": 2.25, "magnetic_order": "none"}, "structure": {"cell": {"a": 5.424, "c": 12.352}, "sites": [["B", "18h", 0.1101, 0.8899, 0.3869], ["B", "18h", 0.1595, 0.8405, 0.1404], ["O", "6c", 0, 0, 0.1222]], "relaxed_in": "vdW-DF2", "starting_structure": "a measured one from the Crystallography Open Database", "before_relaxation": {"space_group": "R-3m", "cell": {"a": 5.374, "c": 12.331}, "sites": [["B", "18h", 0.1123, 0.8877, 0.3877], ["B", "18h", 0.152, 0.848, 0.138], ["O", "6c", 0, 0, 0.125]]}}, "measured": ["Measured at an unlisted temperature: a = 5.374 Å and c = 12.331 Å (AIP Conference Proceedings 231, 201, 1991; COD 1540089). The relaxed volume is 2.0% larger. In the measured cell, the relaxed fractional coordinates put every atom within 0.08 Å of its measured place."], "notes_on_the_results": {"notes": ["Relaxed B₆O: space group R-3m, 14 atoms in the primitive cell, 7.49 Å³ per atom, 2.56 g/cm³", "Neighbours: B1 has 6 B (1 at 1.70, 4 at 1.79 and 1 at 1.82 Å). B2 has 1 O at 1.52 Å and 5 B (2 at 1.76, 2 at 1.79 and 1 at 1.82 Å). O has 3 B at 1.52 Å.", "Formation energy: −0.765 eV per atom, from α-rhombohedral B (space group R-3m) and O₂ molecules.", "Magnetism: no moments survive from a start with parallel spins.", "Band gap (vdW-DF2): 2.25 eV, direct, at the zone-boundary point k = (0, 0, 1.5). Here k is in the reciprocal axes of the conventional cell."]}, "run_times": {"this_calculation": ["VASP, vdW-DF2 single point, 2 runs (14 atoms): 18 s (50 k-points, spin-polarised, light settings) and 32 s (6×6×6 k-mesh) on 16 vCPUs.", "The learned potential PET-OMat, finite-difference Hessian to precondition DFT's relaxation (14 atoms): 7 s on 4 vCPUs (Intel Xeon).", "VASP, vdW-DF2 relaxation (14 atoms, 50 k-points, 4 steps): 47 s on 16 vCPUs (AMD EPYC).", "VASP, vdW-DF2 single point with band energies (14 atoms, 108 k-points, bands at 68 k-points): 49 s on 16 vCPUs (Intel Xeon).", "Together these used 39 vCPU-minutes."]}}